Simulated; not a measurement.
{"formula": "Ca3SiO5", "space_group": "R3m", "property": "point defect", "of": {"defect": "Li on Ca's site", "site": ["Ca", "9b", 0.1828, 0.8172, 0.5547]}, "method": {"name": "HSE06 supercell at one k-point, with the atoms held where r²SCAN left them after a search in PBEsol, and corrected for its size", "program": "VASP 6.6.1, with our DFT code for the band gap and the permittivities, and pydefect 0.10.1 for the correction", "known_error": "Only two deep acceptors' levels were checked, which were 0.06 and 0.13 eV deeper than measured; it binds localised holes less deeply than our study in r²SCAN, by up to 2 eV in the widest gaps."}, "notes": ["Only the nearest neighbours are listed, so longer bonds may be left out.", "The remaining notes are on the crystal's structure and ground state.", "The gap in r²SCAN is typically 20 to 30% too narrow, by our tests."], "caution": "Some of these results are doubtful; see the notes after them.", "structure": {"cell": {"a": 7.118, "c": 25.142}, "sites": [["Ca", "9b", 0.1505, 0.8495, 0], ["Ca", "9b", 0.1663, 0.8337, 0.7769], ["Ca", "9b", 0.1828, 0.8172, 0.5547], ["Si", "3a", 0, 0, 0.2239], ["Si", "3a", 0, 0, 0.4379], ["Si", "3a", 0, 0, 0.6587], ["O", "3a", 0, 0, 0.059], ["O", "3a", 0, 0, 0.1595], ["O", "3a", 0, 0, 0.3721], ["O", "3a", 0, 0, 0.5928], ["O", "3a", 0, 0, 0.8294], ["O", "3a", 0, 0, 0.945], ["O", "9b", 0.1239, 0.8761, 0.6815], ["O", "9b", 0.125, 0.875, 0.4599], ["O", "9b", 0.208, 0.792, 0.9109]], "relaxed_in": "r²SCAN", "starting_structure": "a calculated one from the Materials Project"}, "values": {"host_band_gap_eV": 4.82, "stable_charges": [0, -1], "further_charges_may_be_stable": true, "transition_levels": [{"charges": "0/-1", "above_valence_band_eV": 0.88, "below_conduction_band_eV": 3.94}]}, "ground_state": {"method": "r²SCAN", "program": "our DFT code", "energy_above_hull_meV_per_atom": 52, "magnetic_order": "none"}, "notes_on_the_results": {"notes": ["The perfect crystal gains by a distortion that a defect or a carrier set off in another calculation, so it is probably unstable at 0 K, and these numbers are for the undistorted form.", "Charges from +1 to −1 were calculated, in a supercell of 108 atoms whose images lie 11.7 Å apart. There, at one mean-value k-point, away from Γ, VASP relaxed ten defect structures with PBEsol, and then, with r²SCAN, the best at each charge that the defect held. A relaxation stops, often at its first step in the second functional, once it is predicted to gain under 4 meV more in the first or 8 meV in the second, and that gain is counted. One that runs out of steps may have up to 50 meV left. The size correction (after Kumagai and Oba) uses a static permittivity of 8.9 to 10.8 by axis. Of three sites it is on the one that is lowest at a charge of −1, by 0.05 and 0.22 eV in PBEsol. Its other charges were started only there, and on another site its levels may differ.", "VASP then ran HSE06 on two of the defect's structures and on the perfect cell, with the atoms held. Those are the states that were stable in r²SCAN or might become so, and the hybrid hasn't tested any other charge. The valence-band top is the perfect cell's highest level, moved by r²SCAN's step from its k-point to the true top, and the gap of 4.8 eV is HSE06's by our DFT code.", "As the Fermi level rises through the gap, the defect's charge goes from 0 to −1. (0/−1) lies 0.88 eV above the valence-band top and 3.94 eV below the conduction-band bottom. No positive state was found to be stable in the gap (but no starting structure put a second hole into the first one's distortion).", "Counting from the valence-band top, the study from r²SCAN's energies, in the same gap, has (0/−1) at 1.43 eV. That study's energy at a charge of 0 isn't plain r²SCAN's, whose self-interaction tends to spread a carrier. The trapped hole's energy is taken from its orbital, as calculated in the same structure without that carrier.", "At a charge of −1, it has 4 O at 1.93 to 2.26 Å, where Ca had 6 O at 2.34 to 2.49 Å (of which 2 O are now 2.99 to 3.13 Å away), and lies 0.5 Å off the site. At a charge of 0, with one unpaired electron and 89% of the atoms' spin on two O, it has 4 O at 2.01 to 2.30 Å, where Ca had 6 O at 2.34 to 2.49 Å (of which 2 O are now 2.81 to 3.02 Å away), and lies 0.4 Å off the site.", "With self-interaction taken out, the study in r²SCAN traps a hole 1.43 eV from the valence-band top, at a charge of 0. Methods can differ by half an eV or more on such a carrier, even on one structure.", "HSE06 often makes so wide a gap too narrow, by a few tenths of an eV or, in the widest, by over 2 eV, so levels may lie further from one edge or both than is given, and one just inside the true gap may be missed.", "The remaining notes are on the crystal's structure and ground state.", "Another structure of this formula, one from the Materials Project in space group P-1, lies 36 meV per atom below the crystal."]}, "run_times": {"this_property": ["Our DFT code, r²SCAN single point (27 atoms, 25 k-points): 12 s on 4 vCPUs (AMD EPYC).", "Our DFT code, HSE06 single point (27 atoms, 16 k-points): 40 s on 16 vCPUs (AMD EPYC).", "Our DFT code, r²SCAN single point with band energies (27 atoms, 4×4×4 k-mesh, bands at 4 k-points): 22 s on 4 vCPUs (AMD EPYC).", "Our DFT code, r²SCAN DFPT Γ-point phonons, permittivity and Born charges with their ground state (27 atoms, 25 k-points, further k-points of its own for the field's response): 68 s on 16 vCPUs (AMD EPYC).", "pydefect, finite-size charge corrections, 17 runs: 2 to 4 s each on 4 vCPUs, summing to 42 s.", "Its runs, timed or not, include those on the perfect crystal, and the semilocal search for the defect's structures."]}}